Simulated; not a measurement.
{"formula": "Zr3Rh2Si3", "space_group": "Cmcm", "property": "relaxed structure and formation energy", "method": {"name": "r²SCAN", "program": "dft", "known_error": "On alloys and other crystals with few anions or none in our tests, it missed measured formation enthalpies by 0.05 eV per atom and volumes by 1.5% on average. Its competing phases and elements may have used any of our builds. Put on one zero, their energies agreed within 0.13 meV per atom in nine of ten, but about one magnetic run in fifty ended in another state."}, "notes": ["A learned potential took the relaxation's first steps, and DFT finished it. No distortion of lower symmetry was looked for, except any that an order of spins or orbitals brings, so the crystal may be unstable against one.", "The hull is built from a list of measured and predicted phases of these elements, in the same method. Most of those were relaxed by a learned potential and then loosely by DFT, which in a few left the potential's cell as it was.", "In our tests the cohesive energies of 22 transition metals missed by 0.4 eV per atom on average, and a compound carries its elements' errors in proportion.", "The states at the Fermi level are averaged over about 0.1 eV.", "A label such as Zr1 counts that element's sites, in the structure's order.", "The formation energy is relative to ω-Zr (lower in r²SCAN than its usual form), fcc Rh and diamond Si.", "Our list of phases has no other structure of this formula, so none was compared."], "values": {"formation_energy_eV_per_atom": -1.098, "energy_above_hull_meV_per_atom": 16, "cohesive_energy_eV_per_atom": 6.34, "band_gap_eV": 0.0, "states_at_fermi_level_per_eV_per_atom": 0.65, "unenhanced_sommerfeld_coefficient_mJ_per_K2_per_mol_of_atoms": 1.52, "density_g_per_cm3": 7.06, "volume_Å3_per_atom": 16.58, "magnetic_order": "none", "dimensions_of_bonding": 3, "is_polar": false, "nearest_neighbours_Å": {"Rh–Si": 2.37, "Zr–Si": 2.74}, "neighbours": {"Zr1": "5 Si (2 at 2.74, 2 at 2.86 and 1 at 3.11 Å), 4 Rh at 3.06 Å and 6 Zr (4 at 3.41 and 2 at 3.46 Å)", "Zr2": "6 Si (2 at 2.77, 2 at 2.85 and 2 at 2.88 Å), 4 Rh (2 at 2.94, 1 at 3.04 and 1 at 3.08 Å) and 5 Zr (2 at 3.41, 1 at 3.42 and 2 at 3.46 Å)", "Rh": "4 Si (2 at 2.37, 1 at 2.43 and 1 at 2.51 Å), 6 Zr at 2.94 to 3.08 Å and 2 Rh at 2.96 Å", "Si1": "2 Rh at 2.51 Å (122° apart) and 7 Zr (4 at 2.77, 2 at 2.86 and 1 at 3.11 Å)", "Si2": "3 Rh (2 at 2.37 and 1 at 2.43 Å), 1 Si at 2.41 Å and 5 Zr (1 at 2.74, 2 at 2.85 and 2 at 2.88 Å)"}, "lowest_mixture_of_other_formulas": [{"formula": "ZrRhSi", "space_group": "Pnma", "share_of_atoms": 0.75, "formation_energy_eV_per_atom": -1.159, "structure_is_by_analogy": true}, {"formula": "ZrSi", "space_group": "Cmcm", "share_of_atoms": 0.25, "formation_energy_eV_per_atom": -0.98, "structure_is_from": "the Materials Project"}], "energy_above_that_mixture_meV_per_atom": 16}, "structure": {"cell": {"a": 3.918, "b": 10.367, "c": 13.059}, "sites": [["Zr", "4c", 0, 0.1392, 0.25], ["Zr", "8f", 0, 0.4281, 0.1177], ["Rh", "8f", 0, 0.2782, 0.582], ["Si", "4c", 0, 0.8397, 0.25], ["Si", "8f", 0, 0.1032, 0.0421]], "relaxed_in": "r²SCAN", "before_relaxation": {"source": "a guess, made by putting other elements into another crystal's structure, and relaxing or resizing it with learned potentials", "space_group": "Cmcm", "cell": {"a": 3.945, "b": 10.31, "c": 13.051}, "sites": [["Zr", "4c", 0, 0.1384, 0.25], ["Zr", "8f", 0, 0.4291, 0.1192], ["Rh", "8f", 0, 0.2787, 0.5832], ["Si", "4c", 0, 0.842, 0.25], ["Si", "8f", 0, 0.1052, 0.0408]]}}, "notes_on_the_results": {"notes": ["The relaxed crystal is itself among the listed phases, one built by analogy with a form of Zr₃Co₂Si₃.", "No lower state came from starting with parallel or opposed spins."]}, "run_times": {"relaxation_and_ground_state": ["The learned potential PET-MAD, first guess at the structure, which DFT may not use (16 atoms): 14 s on 4 vCPUs (AMD EPYC).", "r²SCAN single point, 2 runs (16 atoms): 15 s (180 k-points, light settings) and 20 s (40 k-points, spin-polarised) on 4 vCPUs (AMD EPYC).", "r²SCAN single point, 9 runs: from 11 s (16 atoms, 180 k-points, spin-polarised, light settings) to 46 s (32 atoms, 90 k-points, spin-polarised, light settings) on 16 vCPUs (AMD EPYC), summing to 3.5 min.", "r²SCAN relaxation (16 atoms, 180 k-points, 6 steps): 16 s on 16 vCPUs (Intel Xeon).", "r²SCAN single point with band energies (16 atoms, 160 k-points, bands at 198 k-points): 23 s on 16 vCPUs (AMD EPYC).", "Together these used 69 vCPU-minutes."]}}